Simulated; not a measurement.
{"series": "Cd in silicides, on a non-metal's site", "what_changes": "the host", "about": "These values are gathered from the members' own records, and the series may have further members that aren't given here. A pair of members is compared in the methods that have both. The methods disagree on it if two put it in opposite orders, each by more than any stated margin, and it's otherwise too close to tell if one is within that margin. Signs are counted likewise. A percentage is null where the mean size is within the margin. Agreement between methods doesn't show that they're right.", "quantities": [{"quantity": "the solution energy from the guest's element, with the replaced atom going to its own pure element, in eV", "methods_and_checks": [{"for": ["C49 TiSi₂ (Si site)", "TiSi (Si site)", "TiSi₂ (Si site)", "Ti₅Si₃ (Si site)", "CoSi₂ (Si site)", "NiSi (Si site)", "NiSi₂ (Si site)", "Ni₂Si (Si site)", "Ni₃Si (Si site)", "ZrSi₂ (Si site)", "NbSi₂ (Si site)", "MoSi₂ (Si site)", "Mo₃Si (Si site)", "CsCl-type RuSi (Si site)", "RhSi (Si site)", "Pd₂Si (Si site)", "TaSi₂ (Si site)", "WSi₂ (Si site)", "IrSi (Si site)"], "about": "Calculated in the DFT code at 0 K, at r²SCAN's structures, which began from a learned potential's search. The other methods are single points. These solution energies haven't been checked against measurements."}, {"for": ["VSi₂ (Si site)", "CoSi (Si site)"], "about": "The other methods are single points. These solution energies haven't been checked against measurements."}], "members": [{"member": "C49 TiSi₂ (Si site)", "r²SCAN": 1.24, "PBEsol": 1.37, "RPBE": 1.31, "optB86b-vdW": 1.22}, {"member": "TiSi (Si site)", "r²SCAN": 2.68, "PBEsol": 2.69, "RPBE": 2.62, "optB86b-vdW": 2.56}, {"member": "TiSi₂ (Si site)", "r²SCAN": 2.3, "PBEsol": 2.43, "RPBE": 2.28, "optB86b-vdW": 2.2}, {"member": "Ti₅Si₃ (Si site)", "r²SCAN": 3.0, "PBEsol": 3.01, "RPBE": 2.95, "optB86b-vdW": 2.88}, {"member": "VSi₂ (Si site)"}, {"member": "CoSi (Si site)"}, {"member": "CoSi₂ (Si site)", "r²SCAN": 2.72, "PBEsol": 2.67, "RPBE": 2.51, "optB86b-vdW": 2.42}, {"member": "NiSi (Si site)", "r²SCAN": 1.55, "PBEsol": 1.75, "RPBE": 1.52, "optB86b-vdW": 1.45}, {"member": "NiSi₂ (Si site)", "r²SCAN": 0.6, "PBEsol": 0.77, "RPBE": 0.82, "optB86b-vdW": 0.66}, {"member": "Ni₂Si (Si site)", "r²SCAN": 2.25, "PBEsol": 2.34, "RPBE": 2.1, "optB86b-vdW": 2.03}, {"member": "Ni₃Si (Si site)", "r²SCAN": 2.75, "PBEsol": 2.94, "RPBE": 2.61, "optB86b-vdW": 2.6}, {"member": "ZrSi₂ (Si site)", "r²SCAN": 0.72, "PBEsol": 0.85, "RPBE": 0.86, "optB86b-vdW": 0.77}, {"member": "NbSi₂ (Si site)", "r²SCAN": 2.18, "PBEsol": 2.26, "RPBE": 2.22, "optB86b-vdW": 2.06}, {"member": "MoSi₂ (Si site)", "note": "Its own record lists a doubt.", "r²SCAN": 2.71, "PBEsol": 2.72, "RPBE": 2.7, "optB86b-vdW": 2.51}, {"member": "Mo₃Si (Si site)", "r²SCAN": 2.69, "PBEsol": 2.71, "RPBE": 2.72, "optB86b-vdW": 2.52}, {"member": "CsCl-type RuSi (Si site)", "note": "Its own record lists a doubt.", "r²SCAN": 1.94, "PBEsol": 2.22, "RPBE": 2.16, "optB86b-vdW": 1.97}, {"member": "RhSi (Si site)", "r²SCAN": 2.69, "PBEsol": 2.79, "RPBE": 2.65, "optB86b-vdW": 2.56}, {"member": "Pd₂Si (Si site)", "r²SCAN": 0.97, "PBEsol": 1.43, "RPBE": 1.03, "optB86b-vdW": 1.12}, {"member": "TaSi₂ (Si site)", "r²SCAN": 2.14, "PBEsol": 2.18, "RPBE": 2.14, "optB86b-vdW": 1.99}, {"member": "WSi₂ (Si site)", "note": "Its own record lists a doubt.", "r²SCAN": 2.71, "PBEsol": 2.7, "RPBE": 2.67, "optB86b-vdW": 2.49}, {"member": "IrSi (Si site)", "r²SCAN": 2.81, "PBEsol": 2.81, "RPBE": 2.79, "optB86b-vdW": 2.66}]}, {"quantity": "the migration barrier of the guest and a vacancy as a pair, along the easiest direction, in eV", "methods_and_checks": [{"for": ["C49 TiSi₂ (Si site)", "TiSi (Si site)", "TiSi₂ (Si site)", "CoSi₂ (Si site)", "NiSi (Si site)", "NiSi₂ (Si site)", "ZrSi₂ (Si site)", "NbSi₂ (Si site)", "MoSi₂ (Si site)", "CsCl-type RuSi (Si site)", "RhSi (Si site)", "TaSi₂ (Si site)", "WSi₂ (Si site)", "IrSi (Si site)"], "about": "Calculated in the DFT code at 0 K, at r²SCAN's structures, which began from a learned potential's search. The other methods are single points. In compounds, activation energies were on average 51% off the measured ones, and 9 of 10 were too high. That misses our mark for the values."}, {"for": ["VSi₂ (Si site)", "CoSi (Si site)"], "about": "The other methods are single points. In compounds, activation energies were on average 51% off the measured ones, and 9 of 10 were too high. That misses our mark for the values."}], "members": [{"member": "C49 TiSi₂ (Si site)", "r²SCAN": 0.73, "PBEsol": 0.63, "RPBE": 0.65, "optB86b-vdW": 0.62}, {"member": "TiSi (Si site)", "note": "A host atom's hop limits the path, and atoms can take wrong sites well under its top. Cycles with two host atoms on wrong sites weren't tried, so the barrier is an upper bound. Its own record lists a doubt.", "r²SCAN": 3.17, "PBEsol": 3.1, "RPBE": 2.94, "optB86b-vdW": 2.97}, {"member": "TiSi₂ (Si site)", "r²SCAN": 0.99, "PBEsol": 1.09, "RPBE": 1.0, "optB86b-vdW": 0.93}, {"member": "VSi₂ (Si site)"}, {"member": "CoSi (Si site)"}, {"member": "CoSi₂ (Si site)", "note": "Its own record lists a doubt.", "r²SCAN": 1.85, "PBEsol": 1.62, "RPBE": 1.65, "optB86b-vdW": 1.54}, {"member": "NiSi (Si site)", "note": "A host atom's hop limits the path, and atoms can take wrong sites well under its top. Cycles with two host atoms on wrong sites weren't tried, so the barrier is an upper bound. Its own record lists a doubt.", "r²SCAN": 1.5, "PBEsol": 1.56, "RPBE": 1.38, "optB86b-vdW": 1.48}, {"member": "NiSi₂ (Si site)", "note": "A host atom's hop limits the path, and atoms can take wrong sites well under its top. Cycles with two host atoms on wrong sites weren't tried, so the barrier is an upper bound. Its own record lists a doubt.", "r²SCAN": 1.23, "PBEsol": 1.12, "RPBE": 1.05, "optB86b-vdW": 1.03}, {"member": "ZrSi₂ (Si site)", "r²SCAN": 1.27, "PBEsol": 1.12, "RPBE": 1.07, "optB86b-vdW": 1.06}, {"member": "NbSi₂ (Si site)", "r²SCAN": 0.97, "PBEsol": 0.96, "RPBE": 0.91, "optB86b-vdW": 0.88}, {"member": "MoSi₂ (Si site)", "note": "Its own record lists a doubt.", "r²SCAN": 0.82, "PBEsol": 0.78, "RPBE": 0.76, "optB86b-vdW": 0.72}, {"member": "CsCl-type RuSi (Si site)", "note": "Its own record lists a doubt.", "r²SCAN": 2.23, "PBEsol": 2.21, "RPBE": 1.94, "optB86b-vdW": 2.0}, {"member": "RhSi (Si site)", "r²SCAN": 1.17, "PBEsol": 1.13, "RPBE": 1.11, "optB86b-vdW": 1.11}, {"member": "TaSi₂ (Si site)", "r²SCAN": 0.98, "PBEsol": 0.96, "RPBE": 0.95, "optB86b-vdW": 0.93}, {"member": "WSi₂ (Si site)", "note": "Its own record lists a doubt.", "r²SCAN": 0.84, "PBEsol": 0.81, "RPBE": 0.79, "optB86b-vdW": 0.75}, {"member": "IrSi (Si site)", "note": "A host atom's hop limits the path, and atoms can take wrong sites well under its top. Cycles with two host atoms on wrong sites weren't tried, so the barrier is an upper bound. Its own record lists a doubt.", "r²SCAN": 1.44, "PBEsol": 1.4, "RPBE": 1.37, "optB86b-vdW": 1.39}]}, {"quantity": "the activation energy at a fixed concentration of vacancies, in eV", "methods_and_checks": [{"for": ["C49 TiSi₂ (Si site)", "TiSi (Si site)", "TiSi₂ (Si site)", "CoSi₂ (Si site)", "NiSi (Si site)", "NiSi₂ (Si site)", "ZrSi₂ (Si site)", "NbSi₂ (Si site)", "MoSi₂ (Si site)", "CsCl-type RuSi (Si site)", "RhSi (Si site)", "TaSi₂ (Si site)", "WSi₂ (Si site)", "IrSi (Si site)"], "about": "Calculated in the DFT code at 0 K, at r²SCAN's structures, which began from a learned potential's search. The other methods are single points. In compounds, activation energies were on average 51% off the measured ones, and 9 of 10 were too high. That misses our mark for the values."}, {"for": ["VSi₂ (Si site)", "CoSi (Si site)"], "about": "The other methods are single points. In compounds, activation energies were on average 51% off the measured ones, and 9 of 10 were too high. That misses our mark for the values."}], "members": [{"member": "C49 TiSi₂ (Si site)", "r²SCAN": 0.86, "PBEsol": 0.64, "RPBE": 0.69, "optB86b-vdW": 0.62}, {"member": "TiSi (Si site)", "note": "A host atom's hop limits the path, and atoms can take wrong sites well under its top. Cycles with two host atoms on wrong sites weren't tried, so the barrier is an upper bound. Its own record lists a doubt.", "r²SCAN": 3.04, "PBEsol": 2.95, "RPBE": 2.78, "optB86b-vdW": 2.84}, {"member": "TiSi₂ (Si site)", "r²SCAN": 0.42, "PBEsol": 0.54, "RPBE": 0.45, "optB86b-vdW": 0.4}, {"member": "VSi₂ (Si site)"}, {"member": "CoSi (Si site)"}, {"member": "CoSi₂ (Si site)", "note": "Its own record lists a doubt.", "r²SCAN": 0.86, "PBEsol": 0.64, "RPBE": 0.77, "optB86b-vdW": 0.75}, {"member": "NiSi (Si site)", "note": "A host atom's hop limits the path, and atoms can take wrong sites well under its top. Cycles with two host atoms on wrong sites weren't tried, so the barrier is an upper bound. Its own record lists a doubt.", "r²SCAN": 1.44, "PBEsol": 1.53, "RPBE": 1.33, "optB86b-vdW": 1.48}, {"member": "NiSi₂ (Si site)", "note": "A host atom's hop limits the path, and atoms can take wrong sites well under its top. Cycles with two host atoms on wrong sites weren't tried, so the barrier is an upper bound. Its own record lists a doubt.", "r²SCAN": 1.38, "PBEsol": 1.29, "RPBE": 1.23, "optB86b-vdW": 1.21}, {"member": "ZrSi₂ (Si site)", "r²SCAN": 1.42, "PBEsol": 1.26, "RPBE": 1.2, "optB86b-vdW": 1.2}, {"member": "NbSi₂ (Si site)", "r²SCAN": 0.72, "PBEsol": 0.74, "RPBE": 0.67, "optB86b-vdW": 0.69}, {"member": "MoSi₂ (Si site)", "note": "Its own record lists a doubt.", "r²SCAN": 0.93, "PBEsol": 0.83, "RPBE": 0.78, "optB86b-vdW": 0.79}, {"member": "CsCl-type RuSi (Si site)", "note": "Its own record lists a doubt.", "r²SCAN": 2.47, "PBEsol": 2.37, "RPBE": 2.02, "optB86b-vdW": 2.1}, {"member": "RhSi (Si site)", "r²SCAN": 0.67, "PBEsol": 0.72, "RPBE": 0.65, "optB86b-vdW": 0.69}, {"member": "TaSi₂ (Si site)", "r²SCAN": 0.81, "PBEsol": 0.82, "RPBE": 0.79, "optB86b-vdW": 0.8}, {"member": "WSi₂ (Si site)", "note": "Its own record lists a doubt.", "r²SCAN": 0.94, "PBEsol": 0.84, "RPBE": 0.78, "optB86b-vdW": 0.78}, {"member": "IrSi (Si site)", "note": "A host atom's hop limits the path, and atoms can take wrong sites well under its top. Cycles with two host atoms on wrong sites weren't tried, so the barrier is an upper bound. Its own record lists a doubt.", "r²SCAN": 0.93, "PBEsol": 1.03, "RPBE": 0.87, "optB86b-vdW": 0.95}]}, {"quantity": "the binding energy of the lowest pair of the guest and a vacancy, positive where they attract, in eV", "methods_and_checks": [{"for": ["C49 TiSi₂ (Si site)", "TiSi (Si site)", "TiSi₂ (Si site)", "CoSi₂ (Si site)", "NiSi (Si site)", "NiSi₂ (Si site)", "ZrSi₂ (Si site)", "NbSi₂ (Si site)", "MoSi₂ (Si site)", "CsCl-type RuSi (Si site)", "RhSi (Si site)", "TaSi₂ (Si site)", "WSi₂ (Si site)", "IrSi (Si site)"], "about": "Calculated in the DFT code at 0 K, at r²SCAN's structures, which began from a learned potential's search. The other methods are single points. In compounds, activation energies were on average 51% off the measured ones, and 9 of 10 were too high. That misses our mark for the values."}, {"for": ["VSi₂ (Si site)", "CoSi (Si site)"], "about": "The other methods are single points. In compounds, activation energies were on average 51% off the measured ones, and 9 of 10 were too high. That misses our mark for the values."}], "members": [{"member": "C49 TiSi₂ (Si site)", "PBEsol": -0.01, "RPBE": -0.04, "optB86b-vdW": 0.0}, {"member": "TiSi (Si site)", "note": "A host atom's hop limits the path, and atoms can take wrong sites well under its top. Cycles with two host atoms on wrong sites weren't tried, so the barrier is an upper bound. Its own record lists a doubt.", "r²SCAN": 0.13, "PBEsol": 0.14, "RPBE": 0.16, "optB86b-vdW": 0.13}, {"member": "TiSi₂ (Si site)", "r²SCAN": 0.58, "PBEsol": 0.55, "RPBE": 0.54, "optB86b-vdW": 0.53}, {"member": "VSi₂ (Si site)"}, {"member": "CoSi (Si site)"}, {"member": "CoSi₂ (Si site)", "note": "Its own record lists a doubt.", "r²SCAN": 1.0, "PBEsol": 0.98, "RPBE": 0.88, "optB86b-vdW": 0.79}, {"member": "NiSi (Si site)", "note": "A host atom's hop limits the path, and atoms can take wrong sites well under its top. Cycles with two host atoms on wrong sites weren't tried, so the barrier is an upper bound. Its own record lists a doubt.", "r²SCAN": 0.05, "PBEsol": 0.03, "RPBE": 0.05, "optB86b-vdW": 0.0}, {"member": "NiSi₂ (Si site)", "note": "A host atom's hop limits the path, and atoms can take wrong sites well under its top. Cycles with two host atoms on wrong sites weren't tried, so the barrier is an upper bound. Its own record lists a doubt.", "r²SCAN": -0.14, "PBEsol": -0.17, "RPBE": -0.18, "optB86b-vdW": -0.19}, {"member": "ZrSi₂ (Si site)", "r²SCAN": -0.15, "PBEsol": -0.15, "RPBE": -0.14, "optB86b-vdW": -0.14}, {"member": "NbSi₂ (Si site)", "r²SCAN": 0.25, "PBEsol": 0.21, "RPBE": 0.24, "optB86b-vdW": 0.2}, {"member": "MoSi₂ (Si site)", "note": "Its own record lists a doubt.", "PBEsol": -0.06, "RPBE": -0.02, "optB86b-vdW": -0.06}, {"member": "CsCl-type RuSi (Si site)", "note": "Its own record lists a doubt.", "r²SCAN": -0.24, "PBEsol": -0.16, "RPBE": -0.08, "optB86b-vdW": -0.1}, {"member": "RhSi (Si site)", "r²SCAN": 0.51, "PBEsol": 0.4, "RPBE": 0.47, "optB86b-vdW": 0.42}, {"member": "TaSi₂ (Si site)", "r²SCAN": 0.17, "PBEsol": 0.14, "RPBE": 0.15, "optB86b-vdW": 0.13}, {"member": "WSi₂ (Si site)", "note": "Its own record lists a doubt.", "r²SCAN": -0.1, "PBEsol": -0.03, "RPBE": 0.01, "optB86b-vdW": -0.03}, {"member": "IrSi (Si site)", "note": "A host atom's hop limits the path, and atoms can take wrong sites well under its top. Cycles with two host atoms on wrong sites weren't tried, so the barrier is an upper bound. Its own record lists a doubt.", "r²SCAN": 0.51, "PBEsol": 0.37, "RPBE": 0.5, "optB86b-vdW": 0.44}]}]}